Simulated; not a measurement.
{"film": "amorphous In–Ga oxide (In:Ga = 3:1)", "defect": "one H in an oxygen vacancy", "method": "Plane-wave PAW DFT in VASP 6.6.1, with the potentials In_d, Ga_d_GW, Zn, O and H, at 450 eV, in a periodic amorphous cell of about 72 metal atoms, made self-consistent at the one k-point (¼, ¼, ¼). Each run begins with a rough one in PBEsol, which in a charged cell gives a BRMIX warning, as it starts from neutral atoms. Every run is a single point at a structure that r²SCAN relaxed in our DFT code, in a cell that a learned potential had quenched. A defect's structure is a minimum from a search about one site. It needn't be the lowest there, nor its charge the stable one. The cell has one defect for about 100 O, and a uniform background cancels any charge. Its O are matched to the perfect film's by the least movement, which also names any vacant site, and a distance from the defect is from the nearest of that site and its H. r²SCAN and LAK are meta-GGAs, and HSE06 is a screened hybrid. A quadrupole coupling, as NMR sees it, is C_Q = eQV_zz/h, where V_zz is the largest principal value in size of the electric field gradient at the nucleus, with the atoms at rest and no spin. η is that tensor's asymmetry, from 0 to 1, and near 1 the sign of C_Q means little. Q is 2.85783 for ²H, −25.58 for ¹⁷O, 772 for ¹¹⁵In, 107 for ⁷¹Ga and 122 for ⁶⁷Zn, in mb (Pyykkö, Mol. Phys. 116, 1328, 2018), the last good to 8%. The cores are frozen, so their polarisation is left out. The atoms described are any H, any hydroxyl's O, the nearest metal to any H on metal and, where electrons are trapped, the nearby metal or pair of metals whose spheres gain most s electrons in r²SCAN. Beside an H, those must also match the metals that hold the electrons in our DFT code. If that leaves no O or no metal, the most changed one is added, which is that within 4 Å whose 1s level the defect moves most, up or down. In, Ga and Zn count as bonded to O within 2.65, 2.35 and 2.5 Å, and to H within 2.45, 2.2 and 2.25, and H to O within 1.3.", "film's_making": "The film is modelled by 8 cubic, periodic and stoichiometric cells of 180 atoms, with no surface and no hydrogen of their own. A learned potential cooled each from a melt, at 10 K/ps from 1,900 to 700 K, at no pressure. r²SCAN relaxed the cells to zero pressure, though a cube keeps a shear stress of about 1 GPa, and aged them: it put a vacancy (neutral, and +2) or a proton at each O, or a hydride beside each metal atom, relaxed, undid that and relaxed again, and kept any form that was over 0.04 eV lower with no O–O or metal–metal bond. A wider search can still find lower ones. A sputtered or ALD film isn't made so, and its structure may differ.", "known_errors": "Against PySCF's r²SCAN with all electrons in 11 small molecules, the gradients at In, Ga and Zn were on average 10 to 12% too small with the usual potentials, and 2 to 4% with semicore ones, which free the next s and p shells. With either they were about 4% too small at O, and 3% too large at H. In four cells of amorphous InGaZnO₄, semicore potentials raised In's by 10%, Ga's by 9% and Zn's by 4%. No value here is corrected for that. In five defects' cells with the usual potentials, a cutoff of 600 eV or four k-points moved an element's in r²SCAN by under 1% on average. No larger cell was tried, and no second code has repeated a film.", "lab_check": "Against seven measured couplings of Zn, Ga and O in crystalline oxides and hydroxides, r²SCAN's median miss was 20%, which misses our bar of 15%, LAK's 20% and HSE06's 18%. r²SCAN's were 20 to 26% too small at three Ga, 43% at the one Zn, and up to 17% too large at three O. With semicore potentials, which we tried afterwards, its median miss was 18%. We found none at In or H, or in a film.", "series": "Quadrupole couplings: single H atoms in oxygen vacancies in amorphous In–Ga oxide (In:Ga = 3:1)", "cell": {"name": "cell 6, site 169", "atoms_with_no_defect": "In54 Ga18 O108", "side_Å": 13.28, "film's_density_g/cm³": 6.51}, "charge": "+1", "hydrogen_is": "H on metal", "metals_about_the_vacant_site_in_the_perfect_film": "In3", "atoms_within_4_Å_of_the_defect_or_described_below,_by_their_numbers_in_this_cell,_xyz_in_Å": "the vacant site: -0.38 -0.22 -0.56; H 179: 0.00 0.00 0.00; In 15: 1.84 -0.54 -0.44; In 1: -0.50 0.94 1.69; In 7: -1.91 -2.06 -1.59; O 177: 1.53 -0.45 -2.52; O 131: 1.19 -2.47 0.42; O 134: -0.26 -0.95 2.60; In 12: -0.12 0.65 -3.24; Ga 54: -0.37 -2.39 1.46; O 126: 0.09 2.72 0.78; O 175: 2.37 1.52 -0.44; O 155: -2.57 1.03 1.08; O 141: -1.89 -2.59 0.45; O 78: -0.01 -2.93 -2.02; O 167: -1.62 -0.96 -3.40; O 137: 2.72 -0.38 1.61; Ga 65: 1.26 2.99 -0.75; O 111: -1.91 1.74 -2.90; O 161: -3.73 -0.72 -1.20; O 146: 0.67 2.50 -2.51; O 120: 1.44 1.46 2.98; Ga 56: 1.08 -3.84 -0.87; In 19: 3.17 1.73 1.54", "nuclei": [{"nucleus": "²H of atom 179", "is": "an H on metal", "neighbours_(and_how_many_O_each_metal_has)": "In at 1.97 Å (5 O), In at 2.00 Å (5 O); nearest O at 2.77 and 2.78 Å", "C_Q_MHz": {"r²SCAN": 0.037, "LAK": 0.038, "HSE06": 0.038}, "η": {"r²SCAN": 0.38, "LAK": 0.36, "HSE06": 0.39}}, {"nucleus": "¹⁷O of atom 126", "is": "the most changed O within 4 Å", "neighbours_(and_how_many_O_each_metal_has)": "Ga at 1.85 Å (4 O), Ga at 1.94 Å (5 O), In at 2.09 Å (5 O)", "from_the_defect_Å": 2.83, "in_the_perfect_film": "Ga at 1.87 Å (4 O), Ga at 1.97 Å (5 O), In at 2.09 Å (5 O)", "moved_from_there_Å": 0.22, "in_the_perfect_film_in_r²SCAN": {"C_Q_MHz": 5.56, "η": 0.29}, "C_Q_MHz": {"r²SCAN": 5.65, "LAK": 5.31, "HSE06": 5.87}, "η": {"r²SCAN": 0.07, "LAK": 0.09, "HSE06": 0.06}}, {"nucleus": "¹¹⁵In of atom 15", "is": "the nearest metal to an H on metal", "neighbours": "O at 2.10, 2.13, 2.14, 2.22 and 2.24 Å; H at 1.97 Å; nearest metal In at 3.15 Å", "from_the_defect_Å": 1.97, "in_the_perfect_film": "O at 2.09, 2.15, 2.17, 2.19, 2.22 and 2.25 Å; nearest metal In at 3.16 Å", "moved_from_there_Å": 0.13, "in_the_perfect_film_in_r²SCAN": {"C_Q_MHz": -109, "η": 0.5}, "C_Q_MHz": {"r²SCAN": -88, "LAK": -87, "HSE06": -94}, "η": {"r²SCAN": 0.81, "LAK": 0.83, "HSE06": 0.82}}], "other_atoms_within_4_Å": {"columns": "the atom (and its neighbours), its distance from the defect in Å, C_Q in MHz in the perfect film in r²SCAN, the same here in r²SCAN, LAK and HSE06, and η here in r²SCAN", "rows": ["In 1 (5 O and 1 H, was 5 O) 2.00 -97 -183 -182 -194 0.17", "In 7 (5 O, was 6 O) 2.60 -170 261 257 277 0.61", "O 177 (In3) 2.74 4.61 5.56 5.16 5.85 0.27", "O 131 (In2Ga2) 2.77 3.28 3.35 3.21 3.44 0.39", "O 134 (In3Ga) 2.78 2.99 2.62 2.40 2.80 0.66", "In 12 (5 O) 2.83 258 203 199 213 0.84", "Ga 54 (4 O) 2.83 -6.0 -7.9 -8.0 -8.2 0.66", "O 175 (In3Ga) 2.85 -1.63 -1.79 -1.74 -1.80 0.37", "O 155 (In3) 2.97 4.76 4.98 4.65 5.23 0.33", "O 141 (In2Ga) 2.99 4.39 4.63 4.26 4.90 0.43", "O 78 (In2Ga) 3.10 6.24 6.14 5.72 6.38 0.20", "O 167 (In4) 3.18 3.39 3.94 3.78 4.07 0.41", "O 137 (In4) 3.19 2.41 2.89 2.68 3.07 0.38", "Ga 65 (5 O) 3.33 21.2 22.2 22.4 23.0 0.88", "O 111 (In3) 3.42 4.60 4.63 4.14 4.97 0.34", "O 161 (In4) 3.44 -1.75 -1.40 -1.19 -1.54 0.64", "O 146 (In3Ga) 3.51 1.93 2.17 2.13 2.18 0.64", "O 120 (In4, was In3Ga) 3.62 -3.43 -2.21 -2.09 -2.34 0.06", "Ga 56 (4 O) 3.91 11.8 12.1 12.1 12.5 0.58", "In 19 (6 O) 3.92 135 154 152 161 0.45"]}, "run_times": ["r²SCAN ground state, with core levels and field gradients, in VASP, 2 runs (180 atoms): 853 to 877 s each on 16 vCPUs (AMD EPYC).", "LAK ground state, with core levels and field gradients, in VASP (180 atoms): 1,266 s on 16 vCPUs (AMD EPYC).", "HSE06 ground state, with core levels and field gradients, in VASP (180 atoms): 2,431 s on 16 vCPUs (AMD EPYC)."]}